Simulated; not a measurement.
{"formula": "SrAuF6", "space_group": "C2/m", "property": "Bader charges", "method": {"name": "r²SCAN, with Bader's analysis of the density", "program": "our DFT code", "known_error": "In our tests on over 100 crystals, our DFT code's and VASP's mean charges of an element differed by 0.01 e in the median, and by about 0.3 e at most, in perchlorates, where our DFT code's match a calculation with all the electrons."}, "notes": ["Sites are numbered by element in the order of the structure's list, and are given only where an element's atoms differ by 0.05 e or more.", "A Bader charge is not an oxidation state: in a salt it's usually smaller, and in an alloy it also counts how the atoms share the space.", "Our own script averages the atoms' charges, and gives any maximum of the density on a bond between two like atoms of a non-metal or metalloid to those atoms.", "The values leave out spin–orbit coupling.", "The remaining notes are on the crystal's structure and ground state.", "r²SCAN can choose the wrong magnetic order, or give one to a crystal that really has none."], "caution": "The crystal's structure or ground state is in some doubt; see the notes after the results.", "structure": {"cell": {"a": 6.423, "b": 6.514, "c": 5.766, "beta": 109.18}, "sites": [["Sr", "2a", 0, 0, 0], ["Au", "2d", 0, 0.5, 0.5], ["F", "4i", 0.1987, 0, 0.4862], ["F", "8j", 0.1115, 0.3037, 0.7945]], "relaxed_in": "r²SCAN", "starting_structure": "a calculated one from the Alexandria database"}, "values": {"mean_charges_e": {"Sr": 1.77, "Au": 1.89, "F": -0.61}, "charges_of_unlike_sites_e": {"F1": -0.55, "F2": -0.64}, "mean_basin_volumes_Å3": {"Sr": 16.7, "Au": 13.3, "F": 13.9}}, "ground_state": {"method": "r²SCAN", "program": "our DFT code", "energy_above_hull_meV_per_atom": 39, "magnetic_order": "antiferromagnetic"}, "notes_on_the_results": {"notes": ["The remaining notes are on the crystal's structure and ground state.", "Without a U, the gap in r²SCAN of a compound with moments on an open d shell can be several times too narrow."]}, "run_times": {"this_property": ["Our DFT code, r²SCAN single point with Bader charges (16 atoms, 192 k-points, spin-polarised): 13 s on 16 vCPUs (AMD EPYC)."]}}